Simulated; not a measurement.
{"formula": "B4C", "space_group": "R-3m", "property": "sound speeds, the Debye temperature, and rough estimates of the thermal conductivity", "method": {"name": "Christoffel's equation for sound, starting from the crystal as relaxed in rVV10", "program": "VASP 6.6.1", "run_in": "rVV10", "by_quantity": ["Debye temperature, longitudinal speed of sound, transverse speed of sound: rVV10, from the elastic constants"], "in_general": "The elastic constants, from strained cells in the ground state's own method, give the speeds and the Debye temperature. Cahill's model gives the conductivity of a glass, and Slack's formula a rough one for the crystal, with no scattering calculated and the anharmonicity guessed from Poisson's ratio. In our test on 51 measured crystals, with r²SCAN's elastic constants, Slack's was typically off by a factor of 2.6, either way. The ground state's own program gives the stresses. Our own scripts fit the elastic constants to them, and apply the published formulas.", "caveats": ["This is the ideal B₁₂(CCC) structure that was first published. Real boron carbide has mostly B₁₁C icosahedra and C–B–C chains, and a model of that is calculated apart."]}, "values": {"longitudinal_sound_speed_of_a_polycrystal_in_km/s": 13.76, "shear_sound_speed_of_a_polycrystal_in_km/s": 8.58, "Debye_mean_of_the_sound_speeds_in_km/s": 9.43, "highest_sound_speed_in_any_direction_in_km/s": 14.6, "lowest_sound_speed_in_any_direction_in_km/s": 7.69, "acoustic_impedance_of_a_polycrystal_in_MRayl": 33.9, "Debye_temperature_from_the_elastic_constants_in_K": 1438, "least_lattice_thermal_conductivity_at_300_K_by_Cahill's_model_in_W/(m_K)": 1.87, "lattice_thermal_conductivity_at_300_K_by_Slack's_formula_in_W/(m_K)": 78.7}, "structure": {"cell": {"a": 5.651, "c": 12.112}, "sites": [["B", "18h", 0.1079, 0.8921, 0.3861], ["B", "18h", 0.1662, 0.8338, 0.1406], ["C", "3a", 0, 0, 0], ["C", "6c", 0, 0, 0.1099]], "relaxed_in": "rVV10", "starting_structure": "a calculated one from the Materials Project"}, "notes_on_the_results": {"notes": ["Sound, from the elastic constants by VASP's rVV10: in a polycrystal 13.76 km/s lengthwise and 8.58 in shear, from a bulk modulus of 225 GPa, a shear modulus of 182 GPa and a density of 2.47 g/cm³. Its acoustic impedance is 33.9 MRayl.", "The three waves' speeds in km/s are 14.26, 9.04 and 7.69 along a; 14.60, 7.79 and 7.79 along c. Over all directions they range from 7.69 to 14.60.", "Debye temperature: 1438 K, from a mean speed of 9.43 km/s, which is over the single crystal's directions and weights the slowest waves most.", "Cahill's model gives 1.87 W/(m K) at 300 K for the conductivity that its lattice would have as a glass, which is roughly the least that it could have.", "Slack's formula gives 79 W/(m K) at 300 K, for 15 atoms in the primitive cell and a Grüneisen parameter of 1.22, which is only guessed from Poisson's ratio, 0.18. No scattering of phonons was calculated."]}, "run_times": {"this_calculation": ["The learned potential PET-OMat, finite-difference Hessian to precondition DFT's relaxation, 5 runs (15 atoms): 10 to 13 s each on 4 vCPUs, summing to 55 s.", "VASP, rVV10 relaxation in a fixed cell for the elastic constants, 5 runs (15 atoms, 175 k-points): from 42 s (2 steps) to 2.1 min (3 steps) on 32 vCPUs, summing to 7.2 min.", "Together these used 3.9 vCPU-hours."]}}